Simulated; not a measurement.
{"formula": "CaPd4Bi", "space_group": "F-43m", "property": "Bader charges", "method": {"name": "r²SCAN, with Bader's analysis of the density", "program": "our DFT code", "known_error": "In our tests on over 100 crystals, our DFT code's and VASP's mean charges of an element differed by 0.01 e in the median, and by about 0.3 e at most, in perchlorates, where our DFT code's match a calculation with all the electrons."}, "notes": ["A Bader charge is not an oxidation state: in a salt it's usually smaller, and in an alloy it also counts how the atoms share the space.", "Our own script averages the atoms' charges, and gives any maximum of the density on a bond between two like atoms of a non-metal or metalloid to those atoms.", "Electrons between the atoms, as in an electride, count as an atom's unless the density has a maximum there.", "The values leave out spin–orbit coupling."], "structure": {"cell": {"a": 7.652}, "sites": [["Ca", "4a", 0, 0, 0], ["Pd", "16e", 0.6248, 0.6248, 0.6248], ["Bi", "4c", 0.25, 0.25, 0.25]], "relaxed_in": "r²SCAN", "starting_structure": "a calculated one from the Alexandria database"}, "values": {"mean_charges_e": {"Ca": 1.39, "Pd": -0.41, "Bi": 0.26}, "mean_basin_volumes_Å3": {"Ca": 12.9, "Pd": 18.6, "Bi": 24.8}}, "ground_state": {"method": "r²SCAN", "program": "our DFT code", "energy_above_hull_meV_per_atom": 73, "magnetic_order": "none"}, "run_times": {"this_property": ["Our DFT code, r²SCAN single point with Bader charges (6 atoms, 9×9×9 k-mesh): 15 s on 4 vCPUs (AMD EPYC)."]}}